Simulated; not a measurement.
{"formula": "La4ZnN2", "space_group": "Cmcm", "property": "relaxed structure and formation energy", "method": {"name": "r²SCAN", "program": "dft", "known_error": "On compounds other than oxides and halides in our tests, it missed measured formation enthalpies by 0.06 eV per atom and volumes by 1.6% on average. Its competing phases and elements may have used any of our builds. Put on one zero, their energies agreed within 0.13 meV per atom in nine of ten, but about one magnetic run in fifty ended in another state."}, "notes": ["A learned potential took the relaxation's first steps, and DFT finished it. No distortion of lower symmetry was looked for, except any that an order of spins or orbitals brings, so the crystal may be unstable against one.", "The states at the Fermi level are averaged over about 0.1 eV.", "A label such as La1 counts that element's sites, in the structure's order.", "The formation energy is relative to double hcp La, hcp Zn and N₂ molecules.", "Our list of phases has no other structure of this formula, so none was compared."], "caution": "Some of these results are doubtful; see the notes after them.", "structure": {"cell": {"a": 3.78, "b": 12.769, "c": 13.832}, "sites": [["La", "4a", 0, 0, 0], ["La", "4c", 0, 0.4278, 0.25], ["La", "8f", 0, 0.2592, 0.6065], ["Zn", "4c", 0, 0.1122, 0.25], ["N", "8f", 0, 0.3601, 0.0516]], "relaxed_in": "r²SCAN", "before_relaxation": {"source": "a calculated one from the Alexandria database", "space_group": "Cmcm", "cell": {"a": 3.795, "b": 12.723, "c": 13.689}, "sites": [["La", "4a", 0, 0, 0], ["La", "4c", 0, 0.4238, 0.25], ["La", "8f", 0, 0.2624, 0.6055], ["Zn", "4c", 0, 0.1082, 0.25], ["N", "8f", 0, 0.3592, 0.0546]]}}, "values": {"formation_energy_eV_per_atom": -0.912, "energy_above_hull_meV_per_atom": 96, "cohesive_energy_eV_per_atom": 4.74, "band_gap_eV": 0.0, "states_at_fermi_level_per_eV_per_atom": 0.64, "unenhanced_sommerfeld_coefficient_mJ_per_K2_per_mol_of_atoms": 1.51, "density_g_per_cm3": 6.46, "volume_Å3_per_atom": 23.85, "magnetic_order": "antiferromagnetic", "kind_of_order_is_decided_in_this_method": true, "net_moment_μB_per_formula_unit": 0.0, "dimensions_of_bonding": 3, "is_polar": false, "nearest_neighbours_Å": {"La–N": 2.54, "La–Zn": 3.02}, "neighbours": {"La1": "4 N at 2.70 Å, 8 La (2 at 3.62, 2 at 3.78 and 4 at 3.90 Å) and 2 Zn at 3.74 Å", "La2": "2 N at 2.88 Å, 2 Zn at 3.02 Å and 6 La (4 at 3.64 and 2 at 3.78 Å)", "La3": "3 N at 2.54 Å, 2 Zn at 3.20 Å and 10 La at 3.51 to 3.97 Å", "Zn": "8 La (2 at 3.02, 4 at 3.20 and 2 at 3.74 Å)", "N": "6 La (3 at 2.54, 2 at 2.70 and 1 at 2.88 Å) [NLa₆ octahedron, uneven bonds, angles 84 to 96°]"}, "shortest_distances_of_other_pairs_Å": {"Zn–Zn": 3.78}, "lowest_mixture_of_other_formulas": [{"formula": "La3ZnN", "space_group": "Pnma", "share_of_atoms": 0.714, "formation_energy_eV_per_atom": -0.799, "structure_is_from": "OQMD"}, {"formula": "LaN", "space_group": "I4mm", "share_of_atoms": 0.286, "formation_energy_eV_per_atom": -1.531, "structure_is_from": "our own calculations"}], "energy_above_that_mixture_meV_per_atom": 96}, "notes_on_the_results": {"notes": ["The hull is built from a list of measured and predicted phases of these elements, in the same method. Most of those were relaxed by a learned potential and then loosely by DFT, which in a few left the potential's cell as it was. Unlike the crystal, the competing phases and elements weren't searched for opposed orders of spins that no one atom holds, which could lower some of them.", "Through its 4 N, La1 shares edges with 4 La, and corners with 12 La (La–N–La 93 to 175°). Through its 2 N, La2 shares corners with 10 La (La–N–La 84 to 167°). Through its 3 N, La3 shares edges with 3 La, and corners with 9 La (La–N–La 84 to 175°). That count leaves out Zn.", "The LaN in the mixture lies 12 meV per atom below a measured form, which is in space group Fm-3m (COD 1537959).", "Each spin is spread over several atoms or lies between them. The spin density's absolute value adds up to 0.98 μB per formula unit, and the moments within atomic spheres, without their signs, to 0.11. The state that counts as parallel spins has a net moment of 0.64 μB per formula unit, though part of that state's own spin density is opposed, so that its absolute value adds up to 0.88. DFT often gives a metal weak moments that the real one lacks, so this one's may not be real.", "In its magnetic order, a distortion strains the crystal by up to 0.2%, which is averaged out in the structure that is given.", "Another opposed order of its spins, which wasn't relaxed, may lie as low, and would have somewhat different moments and bands."]}, "run_times": {"relaxation_and_ground_state": ["The learned potential PET-MAD, first guess at the structure, which DFT may not use (14 atoms): 10 s on 4 vCPUs (AMD EPYC).", "r²SCAN single point, 5 runs (14 atoms): from 20 s (96 k-points, light settings) to 64 s (96 k-points, spin-polarised, light settings) on 4 vCPUs (AMD EPYC), summing to 3.4 min.", "r²SCAN single point, 6 runs: from 17 s (14 atoms, 324 k-points) to 53 s (14 atoms, 324 k-points, spin-polarised) on 16 vCPUs (AMD EPYC), summing to 2.9 min.", "r²SCAN relaxation, 2 runs (14 atoms, 180 k-points): 14 s (5 steps) and 65 s (spin-polarised, 7 steps) on 16 vCPUs (AMD EPYC).", "r²SCAN single point, 15 runs (spin-polarised): from 32 s (28 atoms, 24 k-points, light settings) to 15 min (28 atoms, 162 k-points) on 4 vCPUs (Intel Xeon), summing to 49 min.", "r²SCAN single point, 5 runs (28 atoms, spin-polarised): from 91 s to 5.1 min (both of those: 162 k-points) on 16 vCPUs (Intel Xeon), summing to 15 min.", "r²SCAN relaxation (28 atoms, 160 k-points, spin-polarised, 5 steps): 3.9 min on 16 vCPUs (Intel Xeon).", "r²SCAN single point with band energies (28 atoms, 160 k-points, bands at 106 k-points, spin-polarised): 28 min on 16 vCPUs (Intel Xeon).", "Together these used 17 vCPU-hours."]}}